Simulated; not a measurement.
{"formula": "Ac3UO6Cl3", "space_group": "P6_3/m", "property": "electric field gradients and quadrupole couplings", "method": {"name": "r²SCAN", "program": "dft", "known_error": "In our tests on 74 crystals, 83 quadrupole couplings of various elements lay typically 10% from the measured ones, and within 25% four times in five, though small ones can be far off."}, "notes": ["The gradients are for atoms at rest. Vzz is the tensor's principal value of largest size. A coupling is the size of eQVzz/h, for the isotope's tabulated quadrupole moment Q (Stone, IAEA, INDC(NDS)-0833, 2021). The gradients are calculated with harder PAW data than usual, which can change the gradients at elements other than U by about a tenth.", "Spin–orbit coupling is left out, which can move the gradients at and beside U. In our tests it moved some heavy elements' by next to nothing, and Bi's in Bi₂Se₃ by over half.", "The remaining notes are on the crystal's structure and ground state.", "Where empty 5f levels set the gap, that in r²SCAN can be far narrower than a hybrid functional's, and we haven't tested it against measurement.", "With spin–orbit coupling a gap in r²SCAN is usually too narrow, so it needn't be nearer the real one than the gap without."], "caution": "The crystal's structure or ground state is in some doubt; see the notes after the results.", "structure": {"cell": {"a": 9.806, "c": 5.765}, "sites": [["Ac", "6h", 0.4038, 0.09, 0.25], ["U", "2c", "1/3", "2/3", 0.25], ["O", "12i", 0.1567, 0.5215, 0.0147], ["Cl", "6h", 0.0559, 0.8058, 0.25]], "relaxed_in": "r²SCAN", "starting_structure": "a guess, made by putting other elements into another crystal's structure, and relaxing or resizing it with learned potentials"}, "values": {"sites": {"Ac": {"Vzz_1e21_V_per_m2": -8.99, "asymmetry": 0.74}, "U": {"Vzz_1e21_V_per_m2": -105, "asymmetry": 0.0, "Vzz_axis": "along c"}, "O": {"Vzz_1e21_V_per_m2": 1.18, "asymmetry": 0.61, "isotope": "17O", "quadrupole_coupling_size_MHz": 0.73, "highest_NQR_line_MHz": 0.206}, "Cl": {"Vzz_1e21_V_per_m2": -1.96, "asymmetry": 0.48, "isotope": "35Cl", "quadrupole_coupling_size_MHz": 3.87, "highest_NQR_line_MHz": 2.01}}}, "ground_state": {"method": "r²SCAN", "program": "dft", "energy_above_hull_meV_per_atom": 0, "magnetic_order": "none"}, "notes_on_the_results": {"notes": ["The remaining notes are on the crystal's structure and ground state.", "The ground state's band edges weren't searched for again with spin–orbit coupling, so its gap with that may be too wide."]}, "run_times": {"this_property": ["r²SCAN single point with electric field gradients (26 atoms, 112 k-points, 800 eV cutoff): 31 s on 16 vCPUs (Intel Xeon)."]}}